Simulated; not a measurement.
{"formula": "CrOCl", "space_group": "Pmmn", "property": "the elastic constants, and the bulk, shear and Young's moduli", "method": {"name": "small strains, starting from the crystal as relaxed in BEEF-vdW", "program": "VASP 6.6.1", "run_in": "BEEF-vdW", "as_run": ["VASP strained the relaxed crystal, in BEEF-vdW."], "by_quantity": ["bulk modulus: BEEF-vdW, Hill's mean"], "in_general": "The cell is strained slightly along each independent direction, its atoms are relaxed, and the elastic constants are read from the stresses, in the ground state's own method and magnetic order. The moduli are Hill's means for a dense polycrystal at 0 K. They say how a perfect crystal gives at first, and nothing of when it yields or breaks. Our DFT code, VASP or ABINIT gives the forces and stresses, and our own scripts fit the constants to them. Outside our DFT code they also relax the atoms, and they correct VASP's stress for its cutoff."}, "notes": ["VASP strained the relaxed crystal, in BEEF-vdW."], "caution": "Some of these results are doubtful; see the notes after them.", "structure": {"origin_choice": 2, "cell": {"a": 3.238, "b": 3.901, "c": 8.158}, "sites": [["Cr", "2a", 0.25, 0.25, 0.1054], ["O", "2b", 0.25, 0.75, 0.0499], ["Cl", "2b", 0.25, 0.75, 0.6856]], "relaxed_in": "BEEF-vdW", "starting_structure": "a calculated one from the Materials Project"}, "values": {"bulk_modulus_in_GPa": 39, "shear_modulus_in_GPa": 25, "Young's_modulus_in_GPa": 62}, "notes_on_the_results": {"notes": ["Elastic constants in GPa (atoms relaxed under strains of about 1%, x along a and y in the plane of a and b): C₁₁ = 158, C₁₂ = 32.0, C₁₃ = 11.0, C₂₂ = 206, C₂₃ = 8.5, C₃₃ = 26.4, C₄₄ = 8.2, C₅₅ = 7.0, C₆₆ = 52.0.", "A polycrystal, by Hill's mean: bulk modulus 39.4 GPa, shear modulus 25.0 GPa, Young's modulus 61.9 GPa, Poisson's ratio 0.24. The crystal is so anisotropic that the mean is only a rough guide, since Reuss's and Voigt's bounds put the bulk modulus between 24.0 and 54.8 GPa and the shear modulus between 14.0 and 36.0 GPa."]}, "run_times": {"this_calculation": ["The learned potential PET-OMat, finite-difference Hessian to precondition DFT's relaxation, 7 runs (6 atoms): 10 s each on 4 vCPUs (AMD EPYC), summing to 70 s.", "VASP, BEEF-vdW relaxation in a fixed cell for the elastic constants, 7 runs (6 atoms, 512 k-points, spin-polarised): from 5.0 min (1 step) to 10 min (4 steps) on 16 vCPUs (AMD EPYC), summing to 59 min.", "VASP, BEEF-vdW single point for the elastic constants (6 atoms, 512 k-points, spin-polarised): 96 s on 16 vCPUs (Intel Xeon).", "Together these used 16 vCPU-hours."]}}